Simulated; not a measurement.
{"formula": "LaOs4Sb12", "space_group": "Im-3", "property": "sound speeds, the Debye temperature, and rough estimates of the thermal conductivity", "method": {"name": "Christoffel's equation for sound, starting from the crystal as relaxed in LAK", "program": "VASP 6.6.1", "run_in": "LAK", "by_quantity": ["Debye temperature, longitudinal speed of sound, transverse speed of sound: LAK, from the elastic constants"], "in_general": "The elastic constants, from strained cells in the ground state's own method, give the speeds and the Debye temperature. Cahill's model gives the conductivity of a glass, and Slack's formula a rough one for the crystal, with no scattering calculated and the anharmonicity guessed from Poisson's ratio. In our test on 51 measured crystals, with r²SCAN's elastic constants, Slack's was typically off by a factor of 2.6, either way. The ground state's own program gives the stresses. Our own scripts fit the elastic constants to them, and apply the published formulas."}, "structure": {"cell": {"a": 9.509}, "sites": [["La", "2a", 0, 0, 0], ["Os", "8c", 0.25, 0.25, 0.25], ["Sb", "24g", 0, 0.157, 0.3392]], "relaxed_in": "LAK", "starting_structure": "a calculated one from the Materials Project"}, "values": {"longitudinal_sound_speed_of_a_polycrystal_in_km/s": 4.36, "shear_sound_speed_of_a_polycrystal_in_km/s": 2.53, "Debye_mean_of_the_sound_speeds_in_km/s": 2.79, "highest_sound_speed_in_any_direction_in_km/s": 4.68, "lowest_sound_speed_in_any_direction_in_km/s": 2.29, "acoustic_impedance_of_a_polycrystal_in_MRayl": 39.8, "Debye_temperature_from_the_elastic_constants_in_K": 283, "least_lattice_thermal_conductivity_at_300_K_by_Cahill's_model_in_W/(m_K)": 0.57, "lattice_thermal_conductivity_at_300_K_by_Slack's_formula_in_W/(m_K)": null}, "notes_on_the_results": {"notes": ["Sound, from the elastic constants by VASP's LAK: in a polycrystal 4.36 km/s lengthwise and 2.53 in shear, from a bulk modulus of 95.6 GPa, a shear modulus of 58.3 GPa and a density of 9.12 g/cm³. Its acoustic impedance is 39.8 MRayl.", "The three waves' speeds in km/s are 4.68, 2.29 and 2.29 along a. Over all directions they range from 2.29 to 4.68.", "Debye temperature: 283 K, from a mean speed of 2.79 km/s, which is over the single crystal's directions and weights the slowest waves most.", "Cahill's model gives 0.57 W/(m K) at 300 K for the conductivity that its lattice would have as a glass, which is roughly the least that it could have.", "In LAK it is a metal, whose electrons carry and scatter heat, so Slack's estimate is left out."]}, "run_times": {"this_calculation": ["The learned potential PET-OMat, finite-difference Hessian to precondition DFT's relaxation, 2 runs (17 atoms): 11 s each on 4 vCPUs (AMD EPYC).", "VASP, LAK relaxation in a fixed cell for the elastic constants, 2 runs (17 atoms, 7×7×7 k-mesh, 5 steps): 1.9 to 2.2 h each on 32 vCPUs.", "Together these used 132 vCPU-hours."]}}